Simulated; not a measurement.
{"formula": "Nb3V3Ir2", "space_group": "R32", "property": "relaxed structure and formation energy", "method": {"name": "r²SCAN", "program": "our DFT code", "known_error": "On alloys and other crystals with few anions or none in our tests, it missed measured formation enthalpies by 0.05 eV per atom and volumes by 1.5% on average. Its competing phases and elements may have used any of our builds. Put on one zero, their energies agreed within 0.13 meV per atom in nine of ten, but about one magnetic run in fifty ended in another state."}, "notes": ["A learned potential took the relaxation's first steps, and DFT finished it. No distortion of lower symmetry was looked for, except any that an order of spins or orbitals brings, so the crystal may be unstable against one.", "The values with spin–orbit coupling rest on a further run, with no atom moved. All the others leave it out. In our tests on six compounds, our DFT code and VASP differed by 0.01 eV per atom on average in the coupling's effect on the formation energy.", "The hull is built from a list of measured and predicted phases of these elements, in the same method. Most of those were relaxed by a learned potential and then loosely by DFT, which in a few left the potential's cell as it was.", "In our tests the cohesive energies of 22 transition metals missed by 0.4 eV per atom on average, and a compound carries its elements' errors in proportion.", "The states at the Fermi level are averaged over about 0.1 eV.", "The formation energy is relative to bcc Nb, bcc V and fcc Ir.", "Our list of phases has no other structure of this formula, so none was compared.", "The relaxed crystal is itself among the listed phases, one from the Materials Project."], "structure": {"cell": {"a": 7.019, "c": 8.614}, "sites": [["Nb", "9d", 0.7472, 0, 0], ["V", "9e", 0.2463, 0, 0.5], ["Ir", "6c", 0, 0, 0.2539]], "relaxed_in": "r²SCAN", "before_relaxation": {"source": "a calculated one from the Materials Project", "space_group": "R32", "cell": {"a": 7.062, "c": 8.675}, "sites": [["Nb", "9d", 0.747, 0, 0], ["V", "9e", 0.2472, 0, 0.5], ["Ir", "6c", 0, 0, 0.2537]]}}, "values": {"formation_energy_eV_per_atom": -0.477, "energy_above_hull_meV_per_atom": 48, "cohesive_energy_eV_per_atom": 6.42, "band_gap_eV": 0.0, "states_at_fermi_level_per_eV_per_atom": 0.53, "unenhanced_sommerfeld_coefficient_mJ_per_K2_per_mol_of_atoms": 1.24, "density_g_per_cm3": 11.06, "volume_Å3_per_atom": 15.31, "magnetic_order": "none", "formation_energy_with_spin_orbit_eV_per_atom": -0.487, "band_gap_with_spin_orbit_eV": 0.0, "states_at_fermi_level_with_spin_orbit_per_eV_per_atom": 0.53, "dimensions_of_bonding": 3, "is_polar": false, "nearest_neighbours_Å": {"Nb–V": 2.48, "V–Ir": 2.74}, "neighbours": {"Nb": "6 V (2 at 2.48, 2 at 3.02 and 2 at 3.07 Å), 4 Ir (2 at 2.75 and 2 at 2.82 Å) and 4 Nb (2 at 3.03 and 2 at 3.07 Å)", "V": "6 Nb (2 at 2.48, 2 at 3.02 and 2 at 3.07 Å), 4 Ir (2 at 2.74 and 2 at 2.80 Å) and 4 V (2 at 2.99 and 2 at 3.06 Å)", "Ir": "6 V (3 at 2.74 and 3 at 2.80 Å) and 6 Nb (3 at 2.75 and 3 at 2.82 Å) [icosahedron]"}, "lowest_mixture_of_other_formulas": [{"formula": "Nb3Ir", "space_group": "Pm-3n", "share_of_atoms": 0.5, "formation_energy_eV_per_atom": -0.487, "structure_is_from": "the Materials Project"}, {"formula": "V3Ir", "space_group": "Pm-3n", "share_of_atoms": 0.5, "formation_energy_eV_per_atom": -0.563, "structure_is_from": "the Materials Project"}], "energy_above_that_mixture_meV_per_atom": 48}, "notes_on_the_results": {"notes": ["No lower state came from starting with parallel or opposed spins."]}, "run_times": {"relaxation_and_ground_state": ["The learned potential PET-OMat, first guess at the structure, which DFT may not use (8 atoms): 9 s on 4 vCPUs (Intel Xeon).", "Our DFT code, r²SCAN single point, 11 runs: from 10 s (8 atoms, 256 k-points, spin-polarised, light settings) to 2.1 min (16 atoms, 128 k-points, spin-polarised, light settings) on 4 vCPUs, summing to 8.9 min.", "Our DFT code, r²SCAN relaxation (8 atoms, 500 k-points, 5 steps): 7 s on 16 vCPUs (AMD EPYC).", "Our DFT code, r²SCAN single point with band energies (8 atoms, 500 k-points, bands at 213 k-points): 52 s on 4 vCPUs (Intel Xeon Platinum 8488C).", "Our DFT code, r²SCAN single point with density of states (8 atoms, 128 k-points, 1,024-point k-mesh for the density of states): 10 s on 4 vCPUs (AMD EPYC 9R45).", "Our DFT code, r²SCAN+SOC single point with density of states (8 atoms, 128 k-points, 1,024-point k-mesh for the density of states): 75 s on 4 vCPUs (Intel Xeon 6975P-C).", "Together these used 47 vCPU-minutes."]}}